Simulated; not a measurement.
{"formula": "BaSr2MoN4", "space_group": "Pmn2_1", "property": "spin–orbit splittings at the band edges", "method": {"name": "r²SCAN with spin–orbit coupling", "program": "dft", "known_error": "In our tests on 11 semiconductors with no atom heavier than tellurium, r²SCAN's split-off energies were typically 5% under the measured ones (in Carrier and Wei, arXiv:cond-mat/0403409), while its gaps are usually too narrow, and its spin splittings have had only one test against measurement (Sakano et al., arXiv:1205.3005)."}, "notes": ["The bands, and so the gap, were made self-consistent with spin–orbit coupling, with no atom moved.", "Coordinates of k are in the reciprocal axes of the conventional cell.", "The remaining notes are on the crystal's structure and ground state.", "The gap in r²SCAN is typically 20 to 30% too narrow, by our tests."], "values": {"r²SCAN_gap_without_the_coupling_eV": 2.53, "r²SCAN_gap_with_the_coupling_eV": 2.53, "valence_top_at": "zone-boundary point k = (0, 0.5, 0)", "conduction_bottom_at": "near k = (0, 0.12, 0)", "valence_spin_splitting_meV": 0, "valence_spin_splitting_coefficient_α_eV_Å": 0.1, "conduction_spin_splitting_meV": 7}, "structure": {"cell": {"a": 8.164, "b": 6.76, "c": 5.87}, "sites": [["Ba", "2a", 0, 0.1466, 0], ["Sr", "4b", 0.2439, 0.3244, 0.4931], ["Mo", "2a", 0, 0.8122, 0.4666], ["N", "2a", 0, 0.0862, 0.5237], ["N", "2a", 0, 0.7944, 0.1519], ["N", "4b", 0.1937, 0.6887, 0.5668]], "relaxed_in": "r²SCAN", "starting_structure": "a calculated one from the Alexandria database"}, "ground_state": {"method": "r²SCAN", "program": "dft", "energy_above_hull_meV_per_atom": 80, "magnetic_order": "none"}, "notes_on_the_results": {"notes": ["Without the coupling, neither edge is a threefold level that lies clear of the other bands, so no split-off energy is given.", "Spins at the valence edge: the band's two branches lie within 1 meV of each other. Near the zone-boundary point k = (0, 0.5, 0) they part by 2αk, with a linear coefficient α of 0.10 eV Å along [1 0 0] and next to nothing across it. The spins keep mostly to one axis, along [0 1 0]. Their component along it makes up 97% of their squared length, with each direction of k weighted by its splitting squared. Rashba's pattern makes up 33% of the spins' squared length, with the same weights.", "Spins at the conduction edge: the band's two branches lie 6.9 meV apart. The edge lies 0.116 Å⁻¹ from Γ, where time reversal makes them meet, and 41 meV lower than the band there. That is more than the splitting, so the edge has been moved by something else, and no linear coefficient describes it."]}, "run_times": {"this_property": ["r²SCAN+SOC single point with band energies (16 atoms, 36 k-points, with a search for the band edges over many further k-points): 72 s on 16 vCPUs (AMD EPYC)."]}}